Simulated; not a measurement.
{"formula": "BaNbSbO6", "space_group": "P-31c", "property": "elastic stiffness", "method": {"name": "r²SCAN, from the stresses under strains of about 1% with the atoms relaxed, at 0 K", "program": "dft", "known_error": "In our tests of r²SCAN on semiconductors and insulators without moments, the bulk modulus was typically 6% from the measured one (167 crystals), and the shear modulus 4%, mostly too high (57)."}, "notes": ["The constants are the independent ones, in Voigt's notation, with x along a and y in the plane of a and b.", "The first three moduli are a polycrystal's, as Hill's means of Reuss's and Voigt's bounds, and they give the sound speeds and the Debye temperature. The hydrostatic bulk modulus is a single crystal's, in the limit of zero pressure. The minimum conductivity is Cahill's estimate of what vibrations alone would carry in the same solid fully disordered, at high temperature, and isn't the crystal's.", "An elastically stable crystal can still have unstable vibrations.", "The values leave out spin–orbit coupling.", "The remaining notes are on the crystal's structure and ground state.", "In a wide-gap oxide of Ti, V, Nb, Ta, Mo or W, the gap in r²SCAN is typically 0 to 15% below the measured edge of absorption, by our tests."], "structure": {"cell": {"a": 5.368, "c": 11.401}, "sites": [["Ba", "2b", 0, 0, 0], ["Nb", "2c", "1/3", "2/3", 0.25], ["Sb", "2d", "2/3", "1/3", 0.25], ["O", "12i", 0.0012, 0.393, 0.6523]], "relaxed_in": "r²SCAN", "starting_structure": "a calculated one from the Alexandria database"}, "values": {"bulk_modulus_GPa": 92.3, "shear_modulus_GPa": 38.1, "young_modulus_GPa": 100, "poisson_ratio": 0.32, "elastically_stable": true, "elastic_constants_GPa": {"C11": 206, "C12": 109, "C13": 50.0, "C33": 95.1, "C44": 32.1, "C15": 16.0}, "density_g_per_cm3": 5.23, "hydrostatic_bulk_modulus_GPa": 81.7, "bulk_modulus_bounds_GPa": [81.7, 103], "shear_modulus_bounds_GPa": [33.7, 42.5], "universal_anisotropy_index": 1.6, "bulk_over_shear_modulus": 2.42, "young_moduli_along_x_y_z_GPa": [124, 124, 79.2], "linear_compressibilities_along_x_y_z_per_TPa": [1.8, 1.8, 8.62], "longitudinal_sound_speed_km_per_s": 5.23, "transverse_sound_speed_km_per_s": 2.7, "mean_sound_speed_km_per_s": 3.02, "debye_temperature_K": 358, "minimum_lattice_thermal_conductivity_W_per_m_K": 0.94}, "ground_state": {"method": "r²SCAN", "program": "dft", "energy_above_hull_meV_per_atom": 47, "magnetic_order": "none"}, "run_times": {"this_property": ["r²SCAN relaxation in a fixed cell for the elastic constants, 5 runs (18 atoms, 75 k-points): from 5 s (3 steps) to 22 s (4 steps) on 16 vCPUs, summing to 55 s."]}}